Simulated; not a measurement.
{"title": "Dissociative adsorption, on bare Ti(0001): TiCl₄ dissociates at its bond to Cl", "sort": "dissociative adsorption", "process": "Steps of this sort occur in chemical vapour and atomic layer deposition. These molecules and this surface are one of many combinations that were calculated for comparison, and need not be a working process.", "equation": "TiCl₄ → TiCl₃* + Cl*", "notation": "A star marks what is bound to the surface.", "surface": "bare Ti(0001)", "molecules": ["TiCl₄, titanium tetrachloride"], "series": [{"series": "on several surfaces: TiCl₄ dissociates at its bond to Cl", "what_changes": "the surface", "here": "bare Ti(0001)"}, {"series": "on bare Ti(0001): TiL₄ dissociates at its bond to L", "what_changes": "the ligand L", "here": "Cl"}], "method": {"slab": "The slab was cut from the bulk crystal, with 4 atomic layers. The lowest 2 are held at the bulk's places. The cell has r²SCAN+rVV10's own lattice constants. For this record DFT relaxed all but the 32 held atoms of the slab's 64 (Ti₆₄), in a periodic cell of 11.71 by 11.71 Å at 120° (1.19 nm²) that is 27.5 Å high.", "dft": "Plane-wave PAW DFT in our DFT code, with a cutoff of 510 eV (around which the plane waves fade out), a 3×3 mesh of k-points centred on Γ, Gaussian smearing of 0.2 eV and a dipole correction. Each gas is one molecule in a box, at the same cutoff. Structures were converged on r²SCAN+rVV10's own forces, to 0.03 eV/Å unless a doubt says otherwise, by our optimiser, in which a learned potential only chooses the next point. Each energy is then a single point with a search for lower electronic states, magnetic ones included. That search keeps the metal's magnetic order.", "search": "Paths were searched with the potential PET-MAD (PET-MAD-S 1.6, learned from r²SCAN without spin), with D3(BJ) added. From 6 choices of reacting atoms it relaxed 224 poses with the bonds half made, tried to climb from 34 of them to saddles, and drove the bonds from 20 other starts, and found 22 paths, repeats included. The choices were of these sorts: over one Ti atom; with the molecule's Ti brought to a Ti atom bonded to nine Ti, and its Cl to a Ti atom bonded to nine Ti; with only the ligand brought to a Ti atom bonded to nine Ti. A second learned potential made 170 further searches for saddles and relaxed 200 poses of the adsorbed gas. 3 of the lowest paths were then tried in DFT. The record gives one that runs downhill from the gas if there is one, and otherwise the lowest, preferring those without side reactions. Each saddle has a negative curvature in DFT, and was followed down on both sides. A lower path, or another reaction altogether, may exist. Any barrier between the gas and the path's start wasn't searched for in DFT.", "zero_point_terms": "They are harmonic, from the vibrations of 6 atoms at and around the reacting bonds, with all the others held. Each is for r²SCAN+rVV10's own states, and needn't suit a method whose value is between others.", "warnings": "The optimiser's points go through the program's interface for dynamics, which can warn of a trajectory's energy whenever the search jumps to an unrelated structure. A real change of electronic state at a given structure shows against its single point, and is then listed as a doubt."}, "known_errors": ["This sort of step missed our check against measurements. Against 10 barriers from the gas to the dissociation of H₂, CH₄ and NH₃ on elemental metals, derived from experiments, r²SCAN+rVV10 was off by 0.34 eV on average (55% of their mean size), and too low in 9. Of 24 differences over 0.3 eV between those cases, r²SCAN+rVV10 had the right sign in 24, and was off by 0.26 eV (35%) on average. Most of the references are for a rigid face, where ours relaxes. That of H₂ on Ru is on the way in from the gas, where ours is a later saddle. No precursor was checked.", "In 97 random steps of this kind, searched with one potential, a second search with twice the tries found a path more than 0.1 eV lower, or one with no barrier, in 16, where barriers averaged 0.9 eV. Three slower ones hadn't ended, and neither search can find a mechanism that wasn't among its routes.", "On our structures, mostly of non-metals, VASP's single points repeated 133 of r²SCAN+rVV10's barriers to 0.008 eV on average (1% of their mean size), and 159 reaction energies to 0.012 eV (1%). A finer k-mesh moved such values by under 0.01 eV on average (under 1%), and by 0.17 eV at most.", "Energies are electronic ones, extrapolated to no smearing, with no zero-point, thermal or entropy terms and no spin–orbit coupling. They hold for this slab and coverage, and the slab's size wasn't varied for this case."], "doubts": ["Some of these results are doubtful; see the notes after them."], "reacting_bonds": {"site_and_mechanism": "with only the ligand brought to a Ti atom bonded to nine Ti", "bonds_to_break": ["Ti65–Cl67"], "pairs_that_the_search_drew_together": ["Cl67–Ti57"]}, "outcome": "One saddle was found on the path.", "values": [{"quantity": "barrier, with further reactions", "definition": "The energy of the saddle less that of the path's start. It isn't that of the equation as written, since other bonds have changed too (in the path's start, Ti56–Ti65, Ti57–Ti65, Ti57–Cl68, Ti60–Ti65, Ti61–Cl68 and Ti62–Cl68 formed, and Ti65–Cl68 parted).", "eV": null, "withheld_because": ["The saddle's single point lies below that of the minimum before it."]}, {"quantity": "saddle's energy from the gas", "definition": "The energy of the saddle less that of the reactants apart. It's negative where the saddle lies below the gas's level.", "eV": {"r²SCAN+rVV10": -5.24, "rev-vdW-DF2": -5.27, "RPBE": -3.2}, "zero_point_term_to_add_eV": {"r²SCAN+rVV10": 0.0}}, {"quantity": "reverse barrier", "definition": "The energy of the saddle less that of the path's end. In RPBE, another of the path's saddles or minima gives a larger value, which is the one given.", "eV": {"r²SCAN+rVV10": 0.35, "rev-vdW-DF2": 0.3, "RPBE": 0.5}, "agreement": "The slab's 2 methods with dispersion span 0.05 eV, or 14% of r²SCAN+rVV10's value.", "zero_point_term_to_add_eV": {"r²SCAN+rVV10": 0.0}}, {"quantity": "largest rise", "definition": "Each method's own largest rise from one state to a later one, between the reactants and the products, among the states that it calculated. In r²SCAN+rVV10 it's from intermediate 1 to the path's end.", "eV": null, "withheld_because": ["The saddle's single point lies below that of the minimum before it."]}, {"quantity": "reaction energy", "definition": "The energy of the path's end less that of the reactants apart. It's negative where the step releases energy. The product is the minimum in which this path ends, and may not be the lowest.", "eV": {"r²SCAN+rVV10": -5.59, "rev-vdW-DF2": -5.57, "RPBE": -3.68}, "zero_point_term_to_add_eV": {"r²SCAN+rVV10": 0.0}}], "notes": ["A separate search over sites and conformers found no product of this equation alone that lies more than 0.05 eV below this path's.", "In the potential, 10 of the 22 paths that were found reached the product with no saddle.", "No rate is given, since the barrier or the vibrations that were calculated don't support one.", "rev-vdW-DF2's values are less sure, since the program warned of the surface before the step, the path's start, intermediate 1 and the path's end (unconfirmed state).", "In rev-vdW-DF2 the atoms' moments differ much from r²SCAN+rVV10's in the surface before the step, the path's start, the saddle, intermediate 1 and the path's end.", "In RPBE the atoms' moments differ much from r²SCAN+rVV10's in the surface before the step, the path's start, the saddle, intermediate 1 and the path's end."], "states": {"about": "All of these are r²SCAN+rVV10's, unless a key names another method. An atom's number is its place in the cell, and a bonded neighbour is any atom within about 1.3 times the sum of the covalent radii, which at a saddle can be a mere contact. Energies count from the surface before the step, with any arriving gas far away. An imaginary wavenumber is from DFT's curvature along a direction that the optimiser's model gave, so its size is a lower limit. Bader's charges are left out where their basins were doubtful, and on a slab with covalent bonds between like atoms, where their signs can mislead. Löwdin's are on another scale, and are too positive by the electrons that their orbitals miss, as their mean shows. Atoms' moments are Hirshfeld's. Where a molecule has no bound empty level, its LUMO is a state of its box. A d band's centre is taken from 10 eV below the Fermi level to 5 eV above. The dipole is the whole cell's, and is positive where its positive end is on top.", "in_order": [{"state": "the surface before the step", "is": "a minimum", "bonded_neighbours_Å": {"Ti57": "9 Ti at 2.77 to 2.93"}, "loewdin_charges_e": {"Ti57": 0.2, "mean of all atoms": 0.18}, "moments_muB": {"cell": 0.58, "Ti57": -1.5}, "work_function_eV": 4.06, "d_band_centres_from_the_fermi_level_eV": {"Ti57": 1.01}, "cell's_moment_by_method_muB": {"r²SCAN+rVV10": 0.6, "rev-vdW-DF2": 13.9, "RPBE": 1.9}, "dipole_e_Å": 0.01}, {"state": "the arriving gas", "is": "a molecule of TiCl₄", "lengths_Å": {"Ti65–Cl67": 2.17}, "bonded_neighbours_Å": {"Ti65": "Cl69 2.17, Cl67 2.17, Cl68 2.17, Cl66 2.17", "Cl67": "Ti65 2.17"}, "bader_charges_e": {"Ti65": 2.03, "Cl67": -0.51}, "loewdin_charges_e": {"Ti65": 1.12, "Cl67": -0.24, "mean of all atoms": 0.03}, "homo_lumo_gap_eV": {"r²SCAN+rVV10": 4.07}}, {"state": "the path's start", "is": "a minimum", "energy_eV": -5.15, "lengths_Å": {"Ti65–Cl67": 2.57, "Cl67–Ti57": 2.56}, "bonded_neighbours_Å": {"Ti57": "Cl67 2.56, Cl68 2.63, 10 Ti at 2.77 to 3.05", "Ti65": "Ti60 2.51, Ti57 2.80, Ti56 2.88, Cl69 2.53, Cl66 2.55, Cl67 2.57, Cl68 2.62", "Cl67": "Ti53 2.53, Ti57 2.56, Ti65 2.57, Ti56 2.58"}, "loewdin_charges_e": {"Ti57": 0.27, "Ti65": 0.57, "Cl67": -0.3, "mean of all atoms": 0.16}, "moments_muB": {"cell": 4.37, "Ti57": -0.63, "Ti65": -1.47, "Cl67": -0.14}, "work_function_eV": 3.65, "dipole_e_Å": 0.29, "other_bonds_since_the_reactants": "Ti53–Cl67, Ti55–Cl69, Ti56–Ti65, Ti56–Cl67, Ti56–Cl69, Ti57–Ti65, Ti57–Cl68, Ti59–Cl66 and 5 more formed, and Ti65–Cl68 parted"}, {"state": "the saddle", "is": "a saddle", "energy_eV": -5.24, "lengths_Å": {"Ti65–Cl67": 2.61, "Cl67–Ti57": 2.55}, "imaginary_wavenumber_per_cm": 56, "bonded_neighbours_Å": {"Ti57": "Cl67 2.55, Cl68 2.63, 10 Ti at 2.76 to 3.05", "Ti65": "Ti60 2.48, Ti57 2.84, Ti56 2.92, Ti61 3.38, Cl69 2.53, Cl66 2.55, Cl67 2.61, Cl68 2.63", "Cl67": "Ti53 2.54, Ti57 2.55, Ti56 2.56, Ti65 2.61"}, "loewdin_charges_e": {"Ti57": 0.28, "Ti65": 0.56, "Cl67": -0.3, "mean of all atoms": 0.16}, "moments_muB": {"cell": 7.86, "Ti57": -0.37, "Ti65": 1.38, "Cl67": -0.04}, "work_function_eV": 3.75, "dipole_e_Å": 0.23, "other_bonds_since_the_reactants": "Ti53–Cl67, Ti55–Cl69, Ti56–Ti65, Ti56–Cl67, Ti56–Cl69, Ti57–Ti65, Ti57–Cl68, Ti59–Cl66 and 5 more formed, and Ti65–Cl68 parted"}, {"state": "intermediate 1", "is": "a minimum", "energy_eV": -5.59, "lengths_Å": {"Ti65–Cl67": 3.77, "Cl67–Ti57": 2.54}, "bonded_neighbours_Å": {"Ti57": "Cl67 2.54, Cl68 2.63, 10 Ti at 2.85 to 3.32", "Ti65": "Ti60 2.33, Ti59 3.22, Ti64 3.22, Ti55 3.27, Ti61 3.27, Ti57 3.32, Ti56 3.32, Cl66 2.42, Cl69 2.43, Cl68 2.43", "Cl67": "Ti53 2.43, Ti57 2.54, Ti56 2.54"}, "loewdin_charges_e": {"Ti57": 0.36, "Ti65": 0.62, "Cl67": -0.32, "mean of all atoms": 0.16}, "moments_muB": {"cell": 3.66, "Ti57": -0.94, "Ti65": -0.86, "Cl67": -0.12}, "work_function_eV": 3.95, "dipole_e_Å": 0.1, "other_bonds_since_the_reactants": "Ti53–Cl67, Ti55–Ti65, Ti55–Cl69, Ti56–Ti65, Ti56–Cl67, Ti56–Cl69, Ti57–Ti65, Ti57–Cl68 and 7 more formed"}, {"state": "the path's end", "is": "a minimum", "energy_eV": -5.59, "lengths_Å": {"Ti65–Cl67": 3.78, "Cl67–Ti57": 2.53}, "bonded_neighbours_Å": {"Ti57": "Cl67 2.53, Cl68 2.62, 10 Ti at 2.84 to 3.32", "Ti65": "Ti60 2.32, Ti64 3.19, Ti59 3.19, Ti55 3.24, Ti61 3.24, Ti56 3.32, Ti57 3.32, Cl66 2.44, Cl68 2.45, Cl69 2.45", "Cl67": "Ti53 2.43, Ti57 2.53, Ti56 2.53"}, "loewdin_charges_e": {"Ti57": 0.36, "Ti65": 0.61, "Cl67": -0.32, "mean of all atoms": 0.16}, "moments_muB": {"cell": 3.67, "Ti57": -0.92, "Ti65": -0.92, "Cl67": -0.12}, "work_function_eV": 3.95, "dipole_e_Å": 0.1, "other_bonds_since_the_reactants": "Ti53–Cl67, Ti55–Ti65, Ti55–Cl69, Ti56–Ti65, Ti56–Cl67, Ti56–Cl69, Ti57–Ti65, Ti57–Cl68 and 7 more formed"}]}, "structures": {"about": "Positions in Å of the reacting groups and the atoms that hold them, with the vacuum along +z. The slab is periodic in its plane, so two bonded atoms may be printed a cell apart. The minima and saddles are r²SCAN+rVV10's.", "the path's start": "Ti53 4.37 0.83 13.01; Ti55 7.32 -4.23 13.13; Ti56 6.00 -1.73 13.13; Ti57 7.33 0.78 12.98; Ti59 10.20 -4.26 13.02; Ti60 8.82 -1.63 12.61; Ti61 10.26 0.82 13.01; Ti62 8.75 3.30 13.03; Ti64 11.70 -1.64 13.07; Ti65 8.13 -1.03 14.95; Cl66 10.18 -2.56 14.90; Cl67 5.83 0.10 14.94; Cl68 8.87 1.48 15.00; Cl69 6.70 -3.10 15.29", "the saddle": "Ti53 4.39 0.82 13.03; Ti55 7.33 -4.23 13.13; Ti56 6.00 -1.73 13.13; Ti57 7.34 0.79 12.97; Ti59 10.19 -4.24 13.05; Ti60 8.80 -1.61 12.57; Ti61 10.27 0.82 13.01; Ti62 8.76 3.30 13.03; Ti64 11.67 -1.64 13.10; Ti65 8.22 -1.08 14.92; Cl66 10.26 -2.62 15.00; Cl67 5.89 0.07 14.94; Cl68 8.89 1.46 14.99; Cl69 6.75 -3.11 15.29", "the path's end": "Ti53 4.34 0.87 12.97; Ti55 7.41 -4.14 13.11; Ti56 5.94 -1.71 13.20; Ti57 7.38 0.78 13.20; Ti59 10.17 -4.15 13.08; Ti60 8.78 -1.69 12.41; Ti61 10.21 0.73 13.11; Ti62 8.77 3.37 12.88; Ti64 11.61 -1.66 13.08; Ti65 8.88 -1.75 14.73; Cl66 10.95 -2.95 15.20; Cl67 5.62 0.14 14.90; Cl68 8.93 0.64 15.30; Cl69 6.84 -2.99 15.30"}, "notes_on_the_results": {"doubts": ["This slab's lowest state is magnetic in r²SCAN+rVV10, and more weakly so in RPBE, which wasn't checked against a measurement.", "By the path's start, Ti56–Ti65, Ti57–Ti65, Ti57–Cl68, Ti60–Ti65, Ti61–Cl68 and Ti62–Cl68 formed, and Ti65–Cl68 parted too. The equation doesn't show that, and the energies include it.", "An adsorbate that quenches this slab's large moments in r²SCAN+rVV10 pays for that, so it may bind too weakly there.", "The single point of the path's start, whose energy is the one used, lies 0.08 eV above the run that made its structure, so the two are probably in different electronic states.", "The program warned of the electronic state or energy of the path's start (lower energy magnetic state).", "The single point of intermediate 1 has a force of 0.13 eV/Å, where the run that made its structure had 0.03."]}, "run_times": ["search for the step's paths with the learned potential PET-MAD and D3(BJ) (69 atoms): 1,390 s on 16 vCPUs (Intel Xeon).", "first guesses at the step's saddles with the learned potential PET-MAD and D3(BJ) (69 atoms): 189 s on 16 vCPUs (AMD EPYC).", "searches for saddles and their ends with a learned potential, and not DFT, 3 runs (69 atoms): 13 to 38 s each on one shared H100.", "turning groups about their bonds, with no energies: 2 s on 4 vCPUs (AMD EPYC).", "relaxations with a learned potential, and not DFT, 2 runs (69 atoms): 40 to 42 s each on one shared H100.", "checks of the proposed structures with the learned potential PET-MAD and D3(BJ), 2 runs (69 atoms): 19 to 75 s each on 8 vCPUs (AMD EPYC, Intel Xeon).", "r²SCAN+rVV10 relaxation in our DFT code, with the learned potential PET-MAD choosing the steps, 7 runs (64 to 69 atoms): 653 to 2,251 s each on 32 vCPUs (AMD EPYC, Intel Xeon).", "r²SCAN+rVV10 single point in our DFT code, with a search for lower electronic states, 11 runs (64 to 69 atoms): 288 to 1,085 s each on 32 vCPUs (AMD EPYC, Intel Xeon).", "r²SCAN+rVV10 relaxation of a molecule in our DFT code, with the learned potential PET-MAD choosing the steps (5 atoms): 15 s on 8 vCPUs (AMD EPYC).", "r²SCAN+rVV10 single point of a molecule in our DFT code, with a search for lower electronic states (5 atoms): 28 s on 8 vCPUs (AMD EPYC).", "r²SCAN+rVV10 search for saddles and their ends in our DFT code, with the learned potential PET-MAD choosing the steps (69 atoms): 13,451 s on 32 vCPUs (AMD EPYC).", "search for the lowest product with the learned potential PET-MAD and D3(BJ) (69 atoms): 203 s on 16 vCPUs (AMD EPYC).", "rev-vdW-DF2 single point of a molecule in our DFT code, with a search for lower electronic states (5 atoms): 15 s on 8 vCPUs (AMD EPYC).", "RPBE single point of a molecule in our DFT code, with a search for lower electronic states (5 atoms): 8 s on 8 vCPUs (AMD EPYC).", "rev-vdW-DF2 single point in our DFT code, with a search for lower electronic states (64 atoms): 1,999 s on 32 vCPUs (Intel Xeon).", "RPBE single point in our DFT code, with a search for lower electronic states (64 atoms): 211 s on 32 vCPUs (AMD EPYC).", "rev-vdW-DF2 single points on 4 structures in our DFT code, with a search for lower electronic states (69 atoms): 2,554 s on 32 vCPUs (AMD EPYC).", "RPBE single points on 4 structures in our DFT code, with a search for lower electronic states (69 atoms): 1,415 s on 32 vCPUs (AMD EPYC).", "r²SCAN+rVV10 force constants by finite differences in our DFT code, 5 runs (64 to 69 atoms): 542 to 1,983 s each on 32 vCPUs (AMD EPYC, Intel Xeon).", "r²SCAN+rVV10 force constants by finite differences in our DFT code (5 atoms): 82 s on 8 vCPUs (AMD EPYC)."]}